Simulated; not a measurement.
{"step": "H2O* → OH* + H*", "covered_by": "acac*, 3 in the cell, or 1.9 a nm²", "abbreviations": {"acac": "acetylacetonate, C5H7O2"}, "face": "Rh(111)", "about": "Part of a network of reactions for the thermal atomic layer deposition of Rh on itself. The slab was cut from the crystal at rev-vdW-DF2's lattice (a = 3.811 Å), and is 6.6 Å thick, with its lowest 50% of atoms held. In rev-vdW-DF2's tests of this slab with Cl, CO and an adatom, a finer k-mesh than the energies' moved an energy of adsorption by up to 0.01 eV (0.6%), a wider cell (where the site was the same) by 0.04 eV (2.1%), and more held layers by 0.06 eV (3.0%), where the percentages are of those energies' mean size. The clean slab has no moment in rev-vdW-DF2, but r²SCAN+rVV10 has a magnetic state that is 3 meV an atom lower, which isn't used.", "method": "Plane-wave PAW DFT in our DFT code. rev-vdW-DF2 made the structures and vibrations, from starts that learned potentials proposed, and r²SCAN+rVV10, optB88-vdW and RPBE are single points on those structures. optB88-vdW is close kin to rev-vdW-DF2, so their agreement shows little. RPBE has no dispersion, so it binds large fragments too weakly, to the slab and to each other. A star marks what is adsorbed. Energies are electronic, with no zero-point energy unless they say so. PET-MAD ran with D3 dispersion. The slab is Rh100, with its lowest 50 atoms held, in a cell of 1.57 nm² by 25 Å, with a dipole correction. Its k-mesh is 2×2 shifted for structures and 3×3 for energies, which are extrapolated from a Gaussian smearing of 0.2 eV. Each energy had a search for lower electronic states. rev-vdW-DF2's also tested for a magnet, and the other methods have spin only where it found one. In a bond or a structure the slab's atoms are marked (s) and the layer's (l), and z is from the slab's highest atom under the layer alone. Atoms count as bonded within 1.22 times the sum of their covalent radii plus 0.1 Å, and hollows of different stacking aren't told apart. Wavenumbers are with the slab held still, so by the reduced mass the stretch of a bond to one of its atoms is too low, by up to about half where that atom is much the lighter. The layer is held still too, so the stretch of a heavy atom's bond to one of its light atoms can be several times too low. The layer's copies are spectators, and whatever the equation names is added to them. Every structure has that same count, which stay whole on the slab but are arranged anew, and its energy is taken against the layer alone, as its own search arranged it, which needn't be the lowest way. What is added can squeeze the spectators into the rest of a small cell, which can cost more than on a wide face at this coverage. Only a metal atom that is added, bare or in a complex, may bond to spectators, and not if one of its ligands is their like. Any other bond to one counts as another species, and so as another step. Whether such a layer would form, or last at a process's temperature, isn't tested here. Each reactant and product is at its lowest found, in a cell of its own with the whole layer.", "the_layer_alone_in_rev-vdW-DF2": {"copies_by_their_bonds": {"C to 1 Rh (×3); O to 1 Rh; O to 2 Rh": 3}}, "search": "The learned potential PET-MAD began 18 scans and 40 guesses with the bonds half made, tried tops in 64 further arrangements of the spectators, and refined the lowest. DFT tried 3 of its lowest paths, and a lower one may exist. Moves between sites, of the spectators too, are taken to be faster than the step.", "known_errors": ["Against 15 barriers of small molecules on Ru, Rh, Ir and NiAl, derived from measurements (three are those of functionals that match molecular beams, one of them RPBE), the mean absolute error was 0.41 eV (46% of the mean size) in rev-vdW-DF2, 0.50 (55%) in r²SCAN+rVV10, 0.35 (39%) in optB88-vdW and 0.16 (18%) in RPBE. On average rev-vdW-DF2 put the 7 from the gas 0.56 eV (77%) too low, the 5 splittings on the surface 0.29 eV (31%) too low and the 3 recombinations 0.28 eV (22%) too high. In rev-vdW-DF2, 29 differences between them of over 0.2 eV (0.87 on average) were 58% off, and 86% had the right sign. So rev-vdW-DF2 missed our pass mark (0.2 eV and 25%, with differences under 50% off and 85% right in sign). RPBE met it. Trends between faces are barely tested. No measured case had a halogen, a precursor or a large ligand, or was on Mo or a silicide.", "That check is of clean faces. Among spectators only two values were checked, water's binding among O on Ru and CO's barrier to burning among O on Rh (with 0.44 of a layer, against the measured 0.5), and the mean absolute error was 0.18 eV (20% of the mean size) in rev-vdW-DF2, 0.33 (37%) in r²SCAN+rVV10, 0.18 (21%) in optB88-vdW and 0.27 (30%) in RPBE. These are too few for a pass.", "A lower arrangement may exist. A fragment that is no step's reactant has seldom had such a start.", "Of 161 random states and tops on covered faces, a search twice as long from another seed found one lower by over 0.1 eV for 29 (18%), by 1.12 eV at most, and only a higher one for 25. It found one for 1 of the 2 that had none.", "In 14 random cases with no spin in the narrower cells, VASP's r²SCAN+rVV10 gave the saddles' heights over their two ends within 0.008 eV of this program's on average (1.0% of their mean size), and 0.04 eV at worst."], "outcome": "The top is a saddle that was converged on DFT's forces, with a negative curvature along its mode. DFT relaxations from its two sides gave the structures before and after it. Those could stop at 0.05 eV/Å, so either may be a shelf and no true minimum.", "top_above_the_reactants_eV": {"covered": {"rev-vdW-DF2": 1.01, "r²SCAN+rVV10": 1.08, "optB88-vdW": 1.05, "RPBE": 1.09, "range": "0.08 eV, 8% of their mean size (0.07 eV without RPBE)"}, "clean": {"rev-vdW-DF2": 0.92, "r²SCAN+rVV10": 0.97, "optB88-vdW": 0.95, "RPBE": 1.01}}, "top_above_the_free_molecule_eV": {"covered": {"rev-vdW-DF2": 0.21, "r²SCAN+rVV10": 0.12, "optB88-vdW": 0.21, "RPBE": 0.9, "range": "0.78 eV, 217% of their mean size (0.09 eV without RPBE)", "signs": "agree"}, "clean": {"rev-vdW-DF2": 0.41, "r²SCAN+rVV10": 0.32, "optB88-vdW": 0.44, "RPBE": 0.93}}, "top_above_the_products_eV": {"covered": {"rev-vdW-DF2": 0.79, "r²SCAN+rVV10": 0.92, "optB88-vdW": 0.78, "RPBE": 0.77, "range": "0.15 eV, 18% of their mean size (0.14 eV without RPBE)"}, "clean": {"rev-vdW-DF2": 0.95, "r²SCAN+rVV10": 1.14, "optB88-vdW": 0.94, "RPBE": 0.77}}, "reaction_energy_eV": {"covered": {"rev-vdW-DF2": 0.22, "r²SCAN+rVV10": 0.16, "optB88-vdW": 0.27, "RPBE": 0.32, "range": "0.16 eV, 66% of their mean size (0.11 eV without RPBE)", "signs": "agree"}, "clean": {"rev-vdW-DF2": -0.03, "r²SCAN+rVV10": -0.17, "optB88-vdW": 0.01, "RPBE": 0.24}}, "rise_of_the_top_from_the_clean_face_eV": {"rev-vdW-DF2": -0.2, "r²SCAN+rVV10": -0.21, "optB88-vdW": -0.23, "RPBE": -0.03, "range": "0.20 eV, 119% of their mean size (0.03 eV without RPBE)", "signs": "too near zero to tell"}, "rates": {"about": "By transition-state theory, at kT/h over the highest in free energy of the top and the two sides, with no tunnelling, diffusion or count of equivalent paths. Where two fragments meet, a constant is per site, and is to be multiplied by both coverages. The adsorbate's atoms vibrate harmonically on a rigid slab, with imaginary modes and those under 50 cm⁻¹ raised to that, which understates the entropy of what is loosely bound. They leave out the layer's own vibrations and the entropy of its arrangements.", "°C": [200, 300, 400], "forward": {"rev-vdW-DF2_zero_point_change_to_the_top_eV": -0.2, "rev-vdW-DF2_prefactor_over_the_top_at_300_°C_per_s": "6.5e+12", "log10_rate_constant_per_s": {"rev-vdW-DF2": [4.1, 5.7, 6.8], "r²SCAN+rVV10": [3.4, 5.1, 6.3], "optB88-vdW": [3.7, 5.3, 6.5], "RPBE": [3.3, 5.0, 6.2], "range": [0.8, 0.7, 0.6], "range_without_RPBE": [0.7, 0.6, 0.5]}}, "backward": {"rev-vdW-DF2_zero_point_change_to_the_top_eV": -0.07, "rev-vdW-DF2_prefactor_over_the_top_at_300_°C_per_s": "2.0e+13", "log10_rate_constant_per_s": {"rev-vdW-DF2": [5.5, 6.9, 7.9], "r²SCAN+rVV10": [4.1, 5.8, 7.0], "optB88-vdW": [5.7, 7.1, 8.1], "RPBE": [5.7, 7.1, 8.1], "range": [1.6, 1.3, 1.1], "range_without_RPBE": [1.6, 1.3, 1.1]}}, "from_the_gas": {"about": "Of an ideal gas that is trapped at every collision, and then either leaves or takes this step, on 15 sites a nm². It assumes a free way to where the path begins, which may be a ready hole in the layer, so the real chance may be orders of magnitude lower.", "collisions_per_site_and_s_at_10_Pa": [19000.0, 17000.0, 16000.0], "log10_chance_per_collision_if_the_way_in_is_free": {"rev-vdW-DF2": [-4.3, -4.0, -3.8], "r²SCAN+rVV10": [-3.2, -3.1, -3.0], "optB88-vdW": [-4.2, -4.0, -3.8], "RPBE": [-11.6, -10.1, -8.9], "range": [8.4, 7.0, 5.9], "range_without_RPBE": [1.1, 0.9, 0.8]}}}, "in_rev-vdW-DF2": {"apart": {"H2O*": "O to 1 Rh", "H*": "H to 3 Rh", "OH*": "O to 2 Rh"}, "along_the_path": {"before": {"eV_against_the_top_on_the_structures_mesh": -0.93, "parting_O1–H2_Å": 0.98, "bonded": "O to 1 Rh"}, "top": {"eV_against_the_top_on_the_structures_mesh": 0.0, "parting_O1–H2_Å": 1.62, "bonded": "O to 1 Rh; H to 1 Rh"}, "after": {"eV_against_the_top_on_the_structures_mesh": -0.22, "parting_O1–H2_Å": 2.37, "bonded": "O to 1 Rh; H to 2 Rh"}}, "at_the_top": {"bonds_to_the_slab_Å": {"O1–Rh(s)": [2.06], "H2–Rh(s)": [1.67]}, "own_bonds_Å": {"O1–H3": 0.98}, "bader_charge_e": -0.3, "bader_charges_e": {"O1": -0.97, "H2": 0.11, "H3": 0.56}, "work_function_eV": {"the_layer_alone": 4.37, "with_it": 4.45}, "wavenumbers_cm-1": "386i 148 262 285 454 717 900 1203 3500", "to_the_nearest_spectators_Å": ["H3–O(l) 2.01", "O1–H(l) 2.34", "H2–H(l) 2.43"], "structure_Å": "O1 0.00 0.00 1.93; H2 0.95 1.07 1.16; H3 -0.68 0.67 2.18; Rh(s) -0.20 -0.29 -0.10; Rh(s) 1.18 2.08 -0.15; O(l) -1.74 2.35 1.89; H(l) -1.79 -1.45 2.34; H(l) 3.02 1.23 2.41"}}, "notes": ["Some of the clean face's values are from a cell of another width."], "doubts": ["The barrier to getting through the layer from the gas has no estimate here, and may be what limits this step."], "run_times": ["a search for a fragment's layers with the learned potential PET-MAD (226 atoms): 5,466 s on 16 vCPUs (AMD EPYC).", "anneals by molecular dynamics, and relaxations with a learned potential, and not DFT (142 atoms): 129 s on one shared H100.", "relaxations with a learned potential, and not DFT (142 atoms): 2 s on one shared H100.", "rev-vdW-DF2 relaxation of a slab in our DFT code, 5 runs (142 atoms): 173 to 370 s each on 16 vCPUs (AMD EPYC, Intel Xeon).", "a run of our DFT code that needed more memory (142 atoms): 953 s on 16 vCPUs (AMD EPYC).", "rev-vdW-DF2 single point on a slab in our DFT code, with a search for lower electronic states (142 atoms): 484 s on 32 vCPUs (AMD EPYC).", "a search for a fragment's poses with the learned potential PET-MAD (103 atoms): 349 s on 16 vCPUs (Intel Xeon).", "a search for a step's saddles with the learned potential PET-MAD, 2 runs (103 to 145 atoms): 1,545 to 1,706 s each on 16 vCPUs (AMD EPYC, Intel Xeon).", "a search for a fragment's poses among spectators with the learned potential PET-MAD (145 atoms): 862 s on 16 vCPUs (Intel Xeon).", "rev-vdW-DF2 search for a saddle and its ends in our DFT code, with the learned potential PET-MAD choosing the steps (145 atoms): 2,046 s on 16 vCPUs (AMD EPYC).", "rev-vdW-DF2 single point on a slab in our DFT code, with a search for lower electronic states, 3 runs (142 to 145 atoms): 87 to 2,592 s each on 16 vCPUs (AMD EPYC, Intel Xeon).", "r²SCAN+rVV10 single point on a slab in our DFT code, with a search for lower electronic states, 2 runs (142 to 145 atoms): 516 to 1,077 s each on 16 vCPUs (AMD EPYC, Intel Xeon).", "optB88-vdW single point on a slab in our DFT code, with a search for lower electronic states, 2 runs (142 to 145 atoms): 153 to 258 s each on 16 vCPUs (AMD EPYC, Intel Xeon).", "RPBE single point on a slab in our DFT code, with a search for lower electronic states, 2 runs (142 to 145 atoms): 143 to 295 s each on 16 vCPUs (AMD EPYC, Intel Xeon).", "rev-vdW-DF2 force constants of an adsorbate by finite differences in our DFT code (145 atoms): 605 s on 16 vCPUs (AMD EPYC)."]}